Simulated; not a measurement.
{"formula": "Sc5Co2Sn", "space_group": "I4/mcm", "property": "altermagnetism and spin splitting", "method": {"name": "r²SCAN", "program": "dft", "known_error": "Its classing of a given order agreed with a second analysis for all 137 antiferromagnets in our tests, so it is as sure as the calculated order and structure."}, "notes": ["These values belong to the calculated collinear order, which may well not be the real one, and another order would have others.", "The values leave out spin–orbit coupling.", "The remaining notes are on the crystal's structure and ground state.", "r²SCAN puts the magnetic metals Cr, Fe and Co too low in energy beside many of their compounds, so one that has been made can seem unstable, most of all where that element is among its competing phases.", "r²SCAN can give a metal moments that are too large, or that the real one lacks, and can choose the wrong order."], "caution": "The crystal's structure or ground state is in some doubt; see the notes after the results.", "structure": {"cell": {"a": 6.856, "c": 13.936}, "sites": [["Sc", "4c", 0, 0, 0], ["Sc", "16l", 0.1742, 0.6742, 0.132], ["Co", "8h", 0.386, 0.886, 0], ["Sn", "4a", 0, 0, 0.25]], "relaxed_in": "r²SCAN", "starting_structure": "a calculated one from the Alexandria database"}, "values": {"is_altermagnet": false, "largest_spin_moment_within_a_sphere_μB": 1.04, "best_other_order_less_best_altermagnet_meV_per_magnetic_atom": -18}, "ground_state": {"method": "r²SCAN", "program": "dft", "energy_above_hull_meV_per_atom": 70, "magnetic_order": "antiferromagnetic"}, "notes_on_the_results": {"notes": ["In the calculated order, spins are parallel out to 2.21 Å, and opposed in half of the Co–Co pairs at 3.90 Å and in all at 5.52 Å. The real crystal's pattern can be another.", "It isn't an altermagnet, since a translation takes one spin's atoms to the other's, which makes the two spins' bands the same at every k-point. Of the orders that were searched, the best altermagnet lies 18 meV per Co higher. That compares the best order of each sort on the structure and k-points of the search's rougher runs, and so leaves out what each gains by relaxing.", "The remaining notes are on the crystal's structure and ground state.", "In its magnetic order, a distortion strains the crystal by up to 0.3%, which is averaged out in the structure that is given."]}}